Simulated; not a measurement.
{"formula": "LaPd2PtGe", "space_group": "I4mm", "property": "relaxed structure and formation energy", "method": {"name": "r²SCAN", "program": "our DFT code", "known_error": "On alloys and other crystals with few anions or none in our tests, it missed measured formation enthalpies by 0.05 eV per atom and volumes by 1.5% on average. Its competing phases and elements may have used one too. Put on one zero, their energies agreed within 0.13 meV per atom in nine of ten, but about one magnetic run in fifty ended in another state."}, "notes": ["A learned potential took the relaxation's first steps, and DFT finished it. No distortion of lower symmetry was looked for, except any that an order of spins or orbitals brings, so the crystal may be unstable against one.", "The values with spin–orbit coupling rest on a further run, with no atom moved. All the others leave it out. In our tests on six compounds, our DFT code and VASP differed by 0.01 eV per atom on average in the coupling's effect on the formation energy.", "The hull is built from a list of measured and predicted phases of these elements, in the same method. Most of those were relaxed by a learned potential and then loosely by DFT, which in a few left the potential's cell as it was.", "In our tests the cohesive energies of 22 transition metals missed by 0.4 eV per atom on average, and a compound carries its elements' errors in proportion.", "The states at the Fermi level are averaged over about 0.1 eV.", "The formation energy is relative to double hcp La, fcc Pd (ferromagnetic in r²SCAN, unlike the real metal; the moments lower that metal by about 10 meV per Pd atom), fcc Pt and diamond Ge.", "Our list of phases has no other structure of this formula, so none was compared."], "structure": {"cell": {"a": 4.142, "c": 11.253}, "sites": [["La", "2a", 0, 0, 0], ["Pd", "4b", 0, 0.5, 0.2446], ["Pt", "2a", 0, 0, 0.5795], ["Ge", "2a", 0, 0, 0.364]], "relaxed_in": "r²SCAN", "before_relaxation": {"source": "a guess, made by putting other elements into another crystal's structure, and relaxing or resizing it with learned potentials", "space_group": "I4mm", "cell": {"a": 4.159, "c": 11.179}, "sites": [["La", "2a", 0, 0, 0], ["Pd", "4b", 0, 0.5, 0.2381], ["Pt", "2a", 0, 0, 0.5708], ["Ge", "2a", 0, 0, 0.3564]]}}, "values": {"formation_energy_eV_per_atom": -0.919, "energy_above_hull_meV_per_atom": 0, "cohesive_energy_eV_per_atom": 5.26, "band_gap_eV": 0.0, "states_at_fermi_level_per_eV_per_atom": 0.5, "unenhanced_sommerfeld_coefficient_mJ_per_K2_per_mol_of_atoms": 1.17, "density_g_per_cm3": 10.66, "volume_Å3_per_atom": 19.3, "magnetic_order": "none", "formation_energy_with_spin_orbit_eV_per_atom": -0.905, "band_gap_with_spin_orbit_eV": 0.0, "states_at_fermi_level_with_spin_orbit_per_eV_per_atom": 0.5, "dimensions_of_bonding": 3, "is_polar": true, "nearest_neighbours_Å": {"Pt–Ge": 2.43, "Pd–Ge": 2.47, "La–Pt": 3.06}, "neighbours": {"La": "4 Pt at 3.06 Å, 4 Ge at 3.30 Å and 8 Pd (4 at 3.44 and 4 at 3.54 Å)", "Pd": "2 Ge at 2.47 Å (114° apart), 2 Pt at 2.78 Å, 4 Pd at 2.93 Å and 4 La (2 at 3.44 and 2 at 3.54 Å)", "Pt": "1 Ge at 2.43 Å, 4 Pd at 2.78 Å and 4 La at 3.06 Å", "Ge": "1 Pt at 2.43 Å, 4 Pd at 2.47 Å and 4 La at 3.30 Å"}, "lowest_mixture_of_other_formulas": [{"formula": "LaPd4Ge", "space_group": "Cmmm", "share_of_atoms": 0.547, "formation_energy_eV_per_atom": -0.785, "structure_is_by_analogy": true}, {"formula": "La2PdPt3Ge4", "space_group": "P-4m2", "share_of_atoms": 0.27, "formation_energy_eV_per_atom": -1.019, "structure_is_from": "Alexandria"}, {"formula": "La7Pt16", "space_group": "I-42m", "share_of_atoms": 0.171, "formation_energy_eV_per_atom": -1.148, "structure_is_by_analogy": true}, {"formula": "La4Pd12Ge", "space_group": "Im-3m", "share_of_atoms": 0.011, "formation_energy_eV_per_atom": -0.857, "structure_is_by_analogy": true}], "energy_above_that_mixture_meV_per_atom": -8}, "notes_on_the_results": {"notes": ["The relaxed crystal is itself among the listed phases, one built by analogy with a form of LaPtAl₂Ge.", "No lower state came from starting with parallel or opposed spins."]}, "run_times": {"relaxation_and_ground_state": ["The learned potential PET-MAD, first guess at the structure, which DFT may not use (5 atoms): 13 s on 4 vCPUs (Intel Xeon).", "Our DFT code, r²SCAN single point, 12 runs: from 9 s (5 atoms, 400 k-points, light settings) to 41 s (10 atoms, 200 k-points, spin-polarised, light settings) on 4 vCPUs, summing to 4.0 min.", "Our DFT code, r²SCAN relaxation (5 atoms, 400 k-points, 6 steps): 19 s on 4 vCPUs (AMD EPYC).", "Our DFT code, r²SCAN single point with band energies (5 atoms, 512 k-points, bands at 187 k-points): 22 s on 4 vCPUs (AMD EPYC).", "Our DFT code, r²SCAN single point with density of states (5 atoms, 243 k-points, 1,944-point k-mesh for the density of states): 18 s on 4 vCPUs (AMD EPYC).", "Our DFT code, r²SCAN+SOC single point with density of states (5 atoms, 243 k-points, 1,944-point k-mesh for the density of states): 19 s on 16 vCPUs (AMD EPYC).", "Together these used 26 vCPU-minutes."]}}